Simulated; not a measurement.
{"material": "amorphous SiO₂/largely crystalline HfO₂ with an oxide layer of 50% Pb and 50% Sr", "family": "dipole layers between amorphous silica and largely crystalline hafnia", "design": {"dopant": "Sr", "codopant": "Pb", "share": 50}, "added_cations_1e14_per_cm2": {"Pb": 3.63, "Sr": 3.63}, "method": "Learned potentials made this structure. NEP89 quenched the two films, and PET-MAD relaxed them, and then, with every mass set to 25 u, melted the middle of the stack at 5000 K, held it at 3200 K for 4.5 ps, cooled it to 1400 K in 9 ps and then to 100 K, and relaxed it. r²SCAN at 500 eV (PAW, Γ point, dipole correction) then relaxed it for up to 12 steps, towards 0.12 eV/Å. Atoms tagged 0 stayed where the potentials put them, and those tagged 2 moved as one body. The undoped stacks' and crystalline oxides' values were calculated beforehand in the DFT code, with the same PAW files. A threshold shift is the vacuum step of a blank, which is the same stack with a layer of HfO₂, less this stack's.", "check_against_measurements": "This method missed its check: for six elements, differences between mean shifts were 0.32 V off, where 0.25 was allowed and predicting no change gives 0.44. That supports a large change's direction, and not its size. The other quantities are unchecked. No measured shift was compared for Pb. Measured with Sr alone, in other stacks: the most negative of five caps of unknown dose (Kirsch et al., Applied Physics Letters, 2008), whose shifts were 0.25 to 0.6 V in size (Sivasubramani et al., VLSI Symposium 2007).", "limits": "There is no silicon channel, gate metal or fixed charge, and the layer was put at the interface by hand. The potentials have no explicit long-range electrostatics. PET-MAD's energies favour large dipoles more than r²SCAN's do, so it probably exaggerates differences between layers. The slab's free faces can set its gap. The melt's height is fixed by an assumed volume for each oxide, which the added thickness mostly repeats.", "note": "This is one small glass. Its step scatters from glass to glass by 0.6 to 1.2 V, depending on the layer, so only the mean of many is a prediction. A state's shares are as the DFT code divides it among the atoms, and another division would give other shares.", "zero_of_the_shifts": "The blank only adds HfO₂ to HfO₂, which should shift nothing, yet its vacuum step lies 0.26 ± 0.05 V from that of the stack with no layer, for an unknown cause. So the zero of these shifts is unsure by about that much, and those from the blank were mostly more negative than the measured ones.", "threshold_shift_of_all_cells_V": {"mean": -1.064, "standard_error": 0.081, "cells": 126, "mean_from_the_stack_with_no_layer": -0.791}, "r2SCAN": {"vacuum_step_hafnia_less_silica_eV": -0.635, "slab_gap_eV": 3.747, "highest_filled_state_shares": {"Si": 0.01, "O": 0.73, "Hf": 0.02, "Sr": 0.01, "Pb": 0.23}, "lowest_empty_state_shares": {"Si": 0.02, "O": 0.38, "Hf": 0.11, "Sr": 0.03, "Pb": 0.45}, "threshold_shift_V": -1.197, "largest_force_left_eV_per_angstrom": 0.111, "dopants": {"Pb": {"effective_coordination_number": 3.14, "oxygen_bond_angstrom": 2.3, "share_of_its_oxygens_on_Si": 0.57, "share_of_its_oxygens_on_Hf": 0.57}, "Sr": {"effective_coordination_number": 4.74, "oxygen_bond_angstrom": 2.462, "share_of_its_oxygens_on_Si": 0.71, "share_of_its_oxygens_on_Hf": 0.35}}, "Si_O_Si_bridges": 42, "oxygens_on_one_Si": 12, "O_O_bonds": 0}, "structure_from_the_learned_potentials": {"cell_angstrom": [10.5, 10.5, 30.0], "elements": "Si O O O O Si O Si O O O O O O O O Si O O O O Si Si O Si Si Si Si O O O O O O O O O Si O O O Si Si O O O Si O Si Si Si Si O O Si O O O O O O O Si Si O O Si Si O Si O O Hf O O O Hf O O Hf O Hf Hf Hf O O O Hf Hf Hf O O O O O O O O O O O Hf O Hf Hf O O O Hf Hf O Hf O Hf O O O O O Hf Hf O O O O O Hf O O O O Hf Hf O Hf O O O O O O O Hf Hf O Sr Sr O O O Sr Pb Sr Pb O Pb Pb O O O", "tags": "1111100110011010000000000111011101111111110010011001101101101011000000012121111111212112121212121221222211211111112122222122211122122111222212221111111111111111", "positions_angstrom": [[0.115, 9.258, 11.075], [7.009, 2.363, 13.248], [8.036, 0.095, 14.176], [1.875, 5.975, 12.529], [3.857, 10.361, 10.596], [8.188, 0.898, 7.111], [1.486, 5.811, 5.463], [3.406, 0.542, 12.012], [9.834, 6.217, 11.604], [5.612, 6.841, 7.459], [10.018, 4.666, 8.722], [8.14, 3.29, 10.167], [9.648, 4.766, 13.718], [2.063, 1.444, 8.082], [9.1, 9.128, 10.465], [3.98, 1.221, 6.134], [5.26, 0.381, 6.705], [0.76, 6.857, 7.778], [5.217, 0.581, 8.305], [10.128, 4.132, 6.215], [8.543, 2.496, 7.438], [6.962, 6.324, 8.258], [1.515, 7.2, 6.372], [6.756, 0.891, 6.299], [4.861, 9.972, 9.413], [0.92, 6.449, 11.362], [9.398, 2.353, 10.655], [8.251, 1.302, 13.165], [9.312, 0.175, 6.137], [2.534, 1.841, 11.844], [7.538, 5.088, 12.047], [1.339, 3.464, 13.953], [3.102, 7.544, 6.585], [0.088, 9.548, 12.66], [5.679, 3.413, 11.247], [2.664, 10.049, 13.144], [6.318, 9.456, 10.043], [10.4, 3.377, 13.257], [1.109, 10.372, 10.399], [10.297, 1.766, 9.438], [6.55, 5.407, 9.594], [5.497, 2.535, 12.705], [1.259, 4.335, 6.176], [4.125, 8.691, 8.72], [1.532, 5.563, 10.085], [7.865, 5.227, 7.392], [2.407, 1.551, 6.452], [1.008, 7.943, 10.801], [8.772, 5.857, 12.792], [0.943, 5.465, 8.599], [9.067, 4.085, 7.471], [7.82, 9.168, 9.446], [4.905, 1.004, 12.598], [0.387, 9.993, 8.002], [1.204, 9.596, 13.876], [0.673, 0.139, 15.022], [1.448, 0.438, 5.756], [8.713, 1.183, 11.591], [4.699, 5.052, 16.172], [7.754, 7.709, 8.69], [10.378, 3.253, 11.629], [8.077, 10.421, 8.457], [6.992, 4.31, 10.737], [3.468, 4.744, 17.121], [0.643, 8.482, 5.819], [5.111, 9.277, 6.38], [0.287, 9.986, 6.378], [4.492, 8.036, 7.263], [2.027, 2.975, 5.718], [0.948, 0.635, 9.003], [1.867, 4.512, 7.679], [2.516, 6.126, 17.039], [8.518, 9.769, 22.999], [8.927, 1.171, 18.889], [4.637, 9.762, 24.485], [6.372, 4.342, 18.682], [10.248, 1.014, 20.392], [9.499, 2.167, 13.821], [8.811, 9.762, 20.759], [2.253, 6.308, 19.32], [3.578, 6.205, 20.871], [5.097, 8.062, 20.396], [0.683, 1.008, 24.096], [2.373, 9.86, 19.156], [7.402, 1.02, 22.716], [0.824, 6.284, 20.753], [3.728, 7.944, 18.901], [5.934, 1.015, 24.11], [7.624, 6.33, 18.951], [3.275, 6.253, 23.005], [3.617, 9.737, 20.836], [1.828, 9.755, 24.523], [6.445, 1.075, 18.824], [4.637, 6.257, 24.487], [1.166, 7.989, 18.914], [1.829, 6.252, 24.524], [2.452, 9.536, 17.156], [7.082, 6.269, 24.537], [1.832, 2.754, 24.523], [1.209, 4.562, 18.952], [4.687, 4.513, 22.522], [0.685, 8.006, 24.1], [4.683, 1.01, 22.524], [0.684, 4.505, 24.099], [2.267, 2.72, 19.117], [7.484, 6.378, 16.91], [4.64, 2.765, 24.478], [9.003, 7.936, 18.829], [7.591, 2.761, 19.336], [10.204, 8.016, 20.433], [3.636, 1.054, 18.941], [5.022, 1.001, 20.389], [6.107, 2.789, 20.735], [10.204, 4.537, 20.405], [9.93, 1.02, 22.512], [3.744, 4.674, 18.759], [9.934, 8.014, 22.516], [4.687, 8.005, 22.527], [9.887, 9.769, 24.47], [5.934, 4.515, 24.112], [8.52, 6.269, 23.005], [3.539, 2.881, 20.764], [7.405, 8.017, 22.719], [7.083, 2.766, 24.532], [7.08, 9.766, 24.529], [0.848, 9.794, 20.595], [5.017, 4.522, 20.393], [6.142, 9.802, 20.595], [2.156, 1.005, 22.708], [9.888, 6.263, 24.478], [8.82, 2.784, 20.923], [8.518, 2.77, 23.001], [3.273, 9.756, 23.006], [1.133, 1.036, 18.757], [7.662, 9.815, 18.996], [8.366, 9.738, 16.991], [9.932, 4.517, 22.516], [2.16, 8.004, 22.715], [7.405, 4.522, 22.721], [2.156, 4.505, 22.71], [0.828, 2.743, 20.602], [9.89, 2.765, 24.472], [5.936, 8.012, 24.114], [3.273, 2.757, 23.001], [8.86, 4.452, 18.892], [7.312, 8.413, 15.252], [3.024, 4.052, 11.564], [6.116, 6.244, 20.439], [2.66, 3.344, 16.921], [4.46, 3.399, 13.563], [0.194, 8.679, 16.804], [6.796, 4.445, 16.276], [1.316, 5.808, 14.773], [9.271, 1.096, 16.08], [1.319, 8.164, 14.634], [2.86, 2.032, 14.837], [3.917, 8.101, 16.66], [6.446, 8.134, 18.769], [8.802, 6.268, 20.821], [8.324, 6.999, 13.765]]}, "structure_after_r2SCAN": {"cell_angstrom": [10.5, 10.5, 30.0], "elements": "Si O O O O Si O Si O O O O O O O O Si O O O O Si Si O Si Si Si Si O O O O O O O O O Si O O O Si Si O O O Si O Si Si Si Si O O Si O O O O O O O Si Si O O Si Si O Si O O Hf O O O Hf O O Hf O Hf Hf Hf O O O Hf Hf Hf O O O O O O O O O O O Hf O Hf Hf O O O Hf Hf O Hf O Hf O O O O O Hf Hf O O O O O Hf O O O O Hf Hf O Hf O O O O O O O Hf Hf O Sr Sr O O O Sr Pb Sr Pb O Pb Pb O O O", "tags": "1111100110011010000000000111011101111111110010011001101101101011000000012121111111212112121212121221222211211111112122222122211122122111222212221111111111111111", "positions_angstrom": [[0.121, 9.323, 11.081], [7.133, 2.482, 13.2], [8.288, 0.32, 14.177], [1.875, 6.141, 12.527], [3.88, 10.424, 10.566], [8.188, 0.898, 7.111], [1.486, 5.811, 5.463], [3.502, 0.723, 11.927], [9.851, 6.364, 11.5], [5.612, 6.841, 7.459], [10.018, 4.666, 8.722], [8.208, 3.341, 10.107], [9.834, 4.942, 13.616], [2.063, 1.444, 8.082], [9.097, 9.167, 10.488], [3.98, 1.221, 6.134], [5.26, 0.381, 6.705], [0.76, 6.857, 7.778], [5.217, 0.581, 8.305], [10.128, 4.132, 6.215], [8.543, 2.496, 7.438], [6.962, 6.324, 8.258], [1.515, 7.2, 6.372], [6.756, 0.891, 6.299], [4.861, 9.972, 9.413], [0.95, 6.562, 11.318], [9.507, 2.462, 10.602], [8.419, 1.482, 13.128], [9.312, 0.175, 6.137], [2.684, 2.041, 11.682], [7.649, 5.101, 11.993], [1.538, 3.662, 13.881], [3.102, 7.544, 6.585], [0.153, 9.613, 12.669], [5.755, 3.477, 11.206], [2.777, 10.217, 13.013], [6.317, 9.448, 10.039], [10.612, 3.571, 13.148], [1.097, 10.461, 10.43], [10.331, 1.818, 9.367], [6.558, 5.432, 9.587], [5.622, 2.639, 12.667], [1.259, 4.335, 6.176], [4.125, 8.691, 8.72], [1.552, 5.63, 10.07], [7.865, 5.227, 7.392], [2.407, 1.551, 6.452], [1.052, 8.049, 10.743], [8.846, 5.939, 12.709], [0.943, 5.465, 8.599], [9.067, 4.085, 7.471], [7.824, 9.171, 9.452], [5.002, 1.132, 12.534], [0.387, 9.993, 8.002], [1.371, 9.79, 13.773], [0.978, 0.426, 14.88], [1.448, 0.438, 5.756], [8.856, 1.298, 11.557], [5.761, 5.663, 15.924], [7.754, 7.709, 8.69], [10.514, 3.403, 11.519], [8.077, 10.421, 8.457], [7.068, 4.345, 10.698], [4.502, 5.29, 16.814], [0.643, 8.482, 5.819], [5.111, 9.277, 6.38], [0.287, 9.986, 6.378], [4.492, 8.036, 7.263], [2.027, 2.975, 5.718], [0.948, 0.635, 9.003], [1.867, 4.512, 7.679], [3.481, 6.62, 16.748], [9.697, 10.322, 22.758], [10.027, 1.652, 18.666], [5.816, 10.315, 24.244], [7.497, 4.904, 18.477], [11.379, 1.562, 20.151], [9.67, 2.389, 13.699], [9.961, 10.314, 20.579], [3.366, 6.848, 19.063], [4.724, 6.774, 20.593], [6.167, 8.572, 20.121], [1.862, 1.56, 23.855], [3.474, 10.411, 18.877], [8.582, 1.573, 22.474], [1.98, 6.818, 20.525], [4.806, 8.503, 18.578], [7.113, 1.568, 23.868], [8.753, 6.832, 18.786], [4.454, 6.806, 22.764], [4.733, 10.274, 20.562], [3.007, 10.308, 24.282], [7.546, 1.618, 18.604], [5.816, 6.809, 24.245], [2.27, 8.517, 18.687], [3.008, 6.805, 24.282], [3.385, 10.108, 16.842], [8.261, 6.821, 24.296], [3.011, 3.306, 24.281], [2.314, 5.1, 18.717], [5.866, 5.065, 22.28], [1.864, 8.558, 23.859], [5.862, 1.563, 22.283], [1.863, 5.058, 23.858], [3.385, 3.27, 18.88], [8.8, 6.809, 16.743], [5.819, 3.317, 24.237], [10.081, 8.507, 18.682], [8.712, 3.298, 19.107], [11.358, 8.555, 20.224], [4.745, 1.595, 18.675], [6.13, 1.552, 20.137], [7.247, 3.335, 20.497], [11.349, 5.068, 20.173], [11.109, 1.572, 22.271], [4.843, 5.223, 18.455], [11.113, 8.566, 22.275], [5.866, 8.557, 22.286], [11.066, 10.321, 24.229], [7.113, 5.068, 23.87], [9.699, 6.821, 22.764], [4.693, 3.431, 20.499], [8.584, 8.569, 22.478], [8.262, 3.319, 24.29], [8.259, 10.319, 24.287], [1.99, 10.348, 20.327], [6.143, 5.065, 20.127], [7.233, 10.322, 20.367], [3.335, 1.558, 22.467], [11.067, 6.816, 24.237], [9.972, 3.316, 20.668], [9.697, 3.322, 22.759], [4.452, 10.309, 22.765], [2.241, 1.605, 18.499], [8.719, 10.316, 18.88], [9.199, 10.186, 16.87], [11.111, 5.07, 22.274], [3.34, 8.556, 22.474], [8.584, 5.075, 22.479], [3.336, 5.057, 22.468], [1.986, 3.282, 20.377], [11.07, 3.318, 24.231], [7.115, 8.565, 23.872], [4.452, 3.309, 22.76], [9.999, 4.971, 18.665], [8.078, 8.701, 15.286], [3.167, 4.269, 11.613], [7.246, 6.776, 20.252], [3.684, 3.881, 16.657], [4.614, 3.518, 13.55], [1.026, 9.262, 16.767], [7.851, 4.993, 16.005], [1.527, 6.034, 14.855], [9.758, 1.56, 15.973], [1.525, 8.395, 14.582], [3.171, 2.274, 14.898], [4.755, 8.598, 16.291], [7.53, 8.609, 18.547], [9.961, 6.79, 20.583], [8.292, 7.013, 13.701]]}, "run_times": ["melt and quench of 2 cells with the learned potential PET-MAD, 64 runs (160 atoms): 3,573 to 6,079 s each on 4 vCPUs (AMD EPYC, Intel Xeon).", "r²SCAN relaxation, 128 runs (160 atoms): 104 to 586 s each on 16 vCPUs (AMD EPYC, Intel Xeon).", "HSE06 single point, 4 runs (160 atoms): 405 to 635 s each on 16 vCPUs (AMD EPYC)."]}